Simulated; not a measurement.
{"formula": "PdNbI6", "space_group": "C2/m", "property": "refractive index and optical absorption", "method": {"name": "r²SCAN+rVV10 by independent particles, moved to HSE06's gap, without excitons, local fields, phonons or spin–orbit coupling", "program": "dft", "known_error": "We have no test on magnets, and in our tests on 54 other crystals with direct gaps over 1.2 eV, it missed the refractive index measured below the gap by 3% on average."}, "notes": ["Spin–orbit coupling, which is left out, may change the gap and this spectrum.", "The onsets share the error of HSE06's gap. In our one test on a magnet of a 4d or 5d metal HSE06's gap was about 2 eV wider than the measured one, and in 44 magnetic insulators of 3d metals it missed by 0.7 eV on average.", "The remaining notes are on the crystal's structure and ground state.", "Without a U, the gap in r²SCAN+rVV10 of a compound with moments on an open d shell can be several times too narrow.", "r²SCAN+rVV10 can choose the wrong magnetic order, or give one to a crystal that really has none."], "caution": "Some of these results are doubtful; see the notes after them.", "structure": {"cell": {"a": 7.311, "b": 11.786, "c": 7.407, "beta": 114.6}, "sites": [["Pd", "2a", 0, 0, 0], ["Nb", "2d", 0, 0.5, 0.5], ["I", "4i", 0.2832, 0, 0.7221], ["I", "8j", 0.2276, 0.1602, 0.2359]], "relaxed_in": "r²SCAN+rVV10", "starting_structure": "a calculated one from the Alexandria database"}, "values": {"refractive_index_at_long_wavelengths": 2.7, "electronic_permittivity": 7.32, "refractive_index_at_589_nm": 3.28, "refractive_index_at_589_nm_by_polarisation": {"at 7° from a": 3.1, "along b": 3.05, "nearly perpendicular to the ab plane": 3.69}, "birefringence_at_long_wavelengths": 0.133, "birefringence_at_589_nm": 0.647, "abbe_number": null, "onset_of_direct_absorption_at_1_per_μm_eV": 1.47, "onset_above_band_gap_eV": 0.05, "onset_of_direct_absorption_at_10_per_μm_eV": 1.97, "direct_absorption_at_589_nm_per_μm": 15, "efficiency_of_an_ideal_solar_cell_0.5_μm_thick_by_direct_absorption_percent": 30.5}, "ground_state": {"method": "r²SCAN+rVV10", "program": "dft", "energy_above_hull_meV_per_atom": 46, "magnetic_order": "antiferromagnetic"}, "notes_on_the_results": {"notes": ["Every transition is moved up by 0.80 eV, which makes the least direct gap 1.47 eV, as in HSE06. The band gap in HSE06 is 1.41 eV, and without phonons nothing is absorbed between the two.", "The transition across r²SCAN+rVV10's least direct gap is weak: its Kane energy 2|p|²/m is 0.06 eV, as a mean over polarisations. The first transition at that point whose mean Kane energy is 1 eV or more lies 2.22 eV higher.", "Some polarisation reaches 1 per μm at 1.47 eV, and at 1.72 eV all of them do, a spread of 0.25 eV. The first polarisation lies along b and the last at 47° from c, 90° apart.", "Up to 8 eV, the mean ε₂, smoothed by 0.1 eV, has peaks of 6.9 at 2.7 eV, 6.3 at 3.6 eV, 6.2 at 4.4 eV and 4.7 at 5.3 eV.", "Light of 589 nm lies above the direct gap, so the index there is the real part of a complex one, which we haven't tested and which can change fast with the wavelength. The mean index doesn't rise from 656 nm to 486, where it is 3.28 and 3.00, so it has no Abbe number.", "Sunlight (AM1.5G) offers 32.3 mA/cm² above the band gap of 1.41 eV, of which a film 500 nm thick on a mirror, with no reflection at its front, absorbs 29.7 by direct transitions. With only the radiative loss of a perfect absorber with that gap, a film's efficiency would be 30.5%. That is as uncertain as the absorption near the edge.", "The shift exceeds the gap that it corrects, so the strength of the absorption near the edge is uncertain. Where that absorption is strong, the index is uncertain too, even at long wavelengths. In a magnet one shift for all transitions is crude, and those within an ion's own shell, which colour many such crystals, are missing. Local fields would lower the index and the absorption most for light polarised perpendicular to its chains. If p, d or f levels of I form a band edge, spin–orbit coupling mixes them, which can brighten a weak or forbidden transition, though not one that parity forbids, and can shrink the spread between polarisations."]}, "run_times": {"this_property": ["HSE06 single point with band energies (16 atoms, 18 k-points, bands at 9 k-points, spin-polarised): 2.2 min on 32 vCPUs (Intel Xeon).", "r²SCAN+rVV10 single point with independent-particle optics (16 atoms, 100 k-points, 50-point k-mesh for the optics, 252 bands, k·p interpolation between the k-points, spin-polarised): 5.6 min on 16 vCPUs (Intel Xeon).", "r²SCAN+rVV10 single point with independent-particle optics (16 atoms, 100 k-points, 1 k-point for the optics, 48 empty bands, spin-polarised): 5.8 min on 16 vCPUs (Intel Xeon).", "Together these used 4.2 vCPU-hours."]}}